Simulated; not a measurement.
{"formula": "La2AgGa3", "space_group": "Fmmm", "property": "optical response and colour of a metal", "method": {"name": "r²SCAN", "program": "dft", "known_error": "In our tests on 21 metals, its reflectance near 633 nm missed the measured one by 4 percentage points in the median, but by 19 to 28 in copper, TiN and AuAl₂, and in an earlier test by 38 in VN."}, "notes": ["The spectrum is that of independent particles, without local fields or spin–orbit coupling. The free electrons' damping isn't calculated, but taken as 0.1 eV. The transitions between bands are smeared by 0.1 eV, and their lifetimes, which would smooth peaks and dips, are left out.", "A reflectance is a flat surface's at normal incidence, and the colour is that of its mirror reflection in daylight. They and ε are means over polarisations. The film is free-standing and has that mean ε, and the sunlight is AM1.5G. The sphere is far smaller than the wavelength, and a value for a range is a mean over photon energy.", "r²SCAN misplaces the f levels of La, so the transitions from or to them are unreliable.", "The lowest plasmon is taken as the first energy at which ε₁ rises through zero with an ε₂ under 2, or under 5 if that zero is sharp. The strongest peak of energy loss can lie far higher. Over 8 eV ε₁ often grazes zero, so the plasmon can be many eV wide, and another zero could have counted. Its energy hasn't been tested against measurement."], "structure": {"cell": {"a": 8.375, "b": 8.962, "c": 15.49}, "sites": [["La", "8f", 0.25, 0.25, 0.25], ["La", "8g", 0.2393, 0, 0], ["Ag", "8i", 0, 0, 0.168], ["Ga", "8i", 0, 0, 0.338], ["Ga", "16m", 0, 0.2415, 0.4187]], "relaxed_in": "r²SCAN", "starting_structure": "a calculated one from the Alexandria database"}, "values": {"unscreened_plasma_energy_of_free_electrons_eV": 2.83, "least_unscreened_plasma_energy_over_polarisations_eV": 2.57, "polarisation_of_plasmon_and_onset": "along a", "lowest_plasmon_eV": 12.76, "interband_onset_eV": null, "reflectance_percent": {"450 nm": 45, "550 nm": 46, "633 nm": 47, "650 nm": 47}, "permittivity_at_633_nm": {"ε1": 1.8, "ε2": 15}, "interband_ε2": {"0.5 eV": 60, "0.75 eV": 35, "1 eV": 22, "1.25 eV": 23, "1.5 eV": 19, "2 eV": 15, "3 eV": 8.6, "5 eV": 9.0}, "colour_CIELAB": {"L*": 74, "a*": -1, "b*": 2, "C*": 3}, "sunlight_absorbed_by_an_opaque_piece_percent": 48, "daylight_through_a_10_nm_film_percent": 30, "width_of_hyperbolic_range_eV": 0.0, "absorption_of_a_small_sphere_in_water_um2_per_um3": {"400 to 700 nm": 19, "700 to 1350 nm": 7.1}, "mean_interband_ε2_from_800_to_2500_nm": 29}, "ground_state": {"method": "r²SCAN", "program": "dft", "energy_above_hull_meV_per_atom": 34, "magnetic_order": "none"}, "notes_on_the_results": {"notes": ["The free electrons' plasma energy is 2.83 eV (3.0 along a, 2.9 along b and 2.6 along c). The plasmon is given for light polarised along a, where the crystal conducts best. That polarisation's ε₁ first rises through zero at 1.34 eV, but with an ε₂ of 13 that is too damped to count as a plasmon. The lowest zero that is sharp, or has little loss, is the plasmon at 12.76 eV.", "Up to 8 eV, the mean ε₂ of the transitions between bands has a local peak of 12 at 3.8 eV. For light polarised along a, the ε₂ of the transitions between bands is already over 1 at 0.3 eV, the lowest energy that is looked at, so no onset is given. A clear window, in which it stays under 1 just above the plasmon, is looked for only where the plasmon lies under 5 eV.", "The absorption of a small sphere of it in water has no strong, clear peak between 0.5 and 5 eV, but rises to 56 μm² per μm³ by 5 eV. The sphere's plasmon needs ε₁ near −3.5 and a small ε₂.", "From 1.00 eV to 1.79 eV, ε₁ is negative for one polarisation and positive for another, and that is the widest of several such stretches. But to count as hyperbolic it has to be larger in size than ε₂ in both, and no such range is 0.05 eV wide. Within that stretch it comes nearest at 1.54 eV, where ε is 4.6 + 14i along a, −6.5 + 19i along b and −3.4 + 19i along c."]}, "run_times": {"this_property": ["r²SCAN single point with independent-particle optics (12 atoms, 243 k-points, 210 bands, k·p interpolation between the k-points): 4.1 min on 4 vCPUs (AMD EPYC)."]}}